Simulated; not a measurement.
{"formula": "PdSe2", "space_group": "P2_1/c", "property": "point defect", "of": {"defect": "O on Se's site"}, "method": {"name": "HSE06 supercell at one k-point, with the atoms held where r²SCAN+rVV10 left them after a search in PBEsol, and corrected for its size", "program": "VASP 6.6.1, with our DFT code for the band gap and the permittivities, and pydefect 0.10.1 for the correction"}, "notes": ["Charges from +2 to −2 were calculated, in a supercell of 48 atoms whose images lie 10.1 Å apart. There, at one mean-value k-point, away from Γ, VASP relaxed 16 defect structures with PBEsol, and then, with r²SCAN+rVV10, the best at each charge that the defect held. A relaxation stops, often at its first step in the second functional, once it is predicted to gain under 4 meV more in the first or 8 meV in the second, and that gain is counted. One that runs out of steps may have up to 50 meV left. The size correction (after Kumagai and Oba) uses a static permittivity of 9.0 to 18.1 by axis.", "An electron that might trap itself beside it wasn't sought. Only the nearest neighbours are listed, so longer bonds may be left out."], "caution": "The crystal's structure or ground state is in some doubt; see the notes after the results.", "structure": {"cell": {"a": 4.176, "b": 5.723, "c": 5.88, "beta": 110.62}, "sites": [["Pd", "2a", 0, 0, 0], ["Se", "4e", 0.191, 0.1098, 0.6658]], "relaxed_in": "r²SCAN+rVV10", "starting_structure": "a calculated one from the Alexandria database"}, "values": {"host_band_gap_eV": 1.04, "stable_charges": [0], "transition_levels": []}, "ground_state": {"method": "r²SCAN+rVV10", "program": "our DFT code", "energy_above_hull_meV_per_atom": 10, "magnetic_order": "none"}, "notes_on_the_results": {"notes": ["VASP then ran HSE06 on three of the defect's structures and on the perfect cell, with the atoms held. Those are the states that were stable in r²SCAN or might become so, and the hybrid hasn't tested any other charge. The valence-band top is the perfect cell's highest level, moved by r²SCAN's step from its k-point to the true top, and the gap of 1.0 eV is HSE06's by our DFT code.", "The defect is neutral at every Fermi level, with no level found in the gap. No positive state was found to be stable in the gap. No negative state was found to be stable in the gap (though the crossing (0/−1) lies only 0.12 eV inside the conduction band).", "Counting from the valence-band top, the study from r²SCAN+rVV10's energies, in the same gap, has no level in the gap.", "At a charge of 0, it has 1 Se at 1.85 Å and 2 Pd at 2.21 to 2.24 Å, where Se had 1 Se at 2.40 Å and 2 Pd at 2.45 Å, and lies 0.6 Å off the site.", "The remaining notes are on the crystal's structure and ground state.", "The crystal lies 10 meV per atom above another structure of this formula, one built by analogy with a form of PtSe₂, in space group P-3m1.", "In r²SCAN+rVV10, a gap as narrow as this crystal's is often half the real one, or less."], "on_the_method": {"known_error": "This sort of defect wasn't checked systematically, but donors' levels deeper than 0.1 eV were 0.3 eV from measured ones on average, and anion vacancies' 0.5 eV."}}, "run_times": {"this_property": ["Our DFT code, r²SCAN single point, 2 runs (6 atoms): 7 s (72 k-points) and 16 s (320 k-points) on 4 vCPUs (AMD EPYC).", "Our DFT code, r²SCAN single point with band energies (6 atoms, 162 k-points, bands at 277 k-points): 10 s on 16 vCPUs (AMD EPYC).", "Our DFT code, r²SCAN single point with band energies, 2 runs (6 atoms, 162 k-points): 10 s (bands at 15 k-points) and 12 s (bands at 44 k-points) on 4 vCPUs (AMD EPYC).", "Our DFT code, HSE06 single point with band energies (6 atoms, 126 k-points, bands at 8 k-points): 2.4 min on 16 vCPUs (Intel Xeon).", "Our DFT code, r²SCAN single point with band energies (6 atoms, 160 k-points, bands at 4 k-points): 16 s on 4 vCPUs (Intel Xeon).", "Our DFT code, r²SCAN DFPT Γ-point phonons, permittivity and Born charges with their ground state (6 atoms, 320 k-points, further k-points of its own for the field's response): 1.8 min on 16 vCPUs (Intel Xeon).", "pydefect, finite-size charge corrections, 17 runs: 1 to 3 s each on 4 vCPUs, summing to 34 s.", "Its runs, timed or not, include those on the perfect crystal, and the semilocal search for the defect's structures."]}}